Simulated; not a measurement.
{"formula": "Ba3MoO6", "space_group": "C2/m", "property": "infrared spectrum", "method": {"name": "r²SCAN, from the harmonic vibrations at Γ and the Born charges", "program": "dft", "known_error": "In our tests of r²SCAN on 200 measured infrared and Raman lines of 41 crystals, half of the frequencies were within 1.6% and nine in ten within 7%, soft ones worst, but no intensity was compared with a measurement."}, "notes": ["By symmetry, the optical modes are 7Ag + 5Bg, seen in Raman spectra alone; and 6Au + 9Bu, seen in infrared spectra alone.", "The lines are at their harmonic, transverse frequencies. Stability away from Γ wasn't calculated. Only some are described one by one, mostly the strongest. Intensities are areas, averaged over directions and for a mole of the formula as it's written. A relative one has the largest as 100, and is null where symmetry forbids the line. Brackets give the direction of the field that is absorbed. Only the main shares of the kinetic energy are given. A line with no motion named may still stretch bonds.", "The remaining notes are on the crystal's structure and ground state.", "The gap in r²SCAN is typically 20 to 30% too narrow, by our tests."], "caution": "Some of these results are doubtful; see the notes after them.", "structure": {"cell": {"a": 10.503, "b": 6.091, "c": 6.315, "beta": 123.38}, "sites": [["Ba", "2a", 0, 0, 0], ["Ba", "4i", 0.243, 0, 0.7272], ["Mo", "2d", 0, 0.5, 0.5], ["O", "4i", 0.2956, 0, 0.1996], ["O", "8j", 0.0588, 0.2769, 0.3523]], "relaxed_in": "r²SCAN", "starting_structure": "a calculated one from the Alexandria database"}, "values": {"infrared_active_lines": 15, "strongest_line_cm-1": 480, "its_intensity_km_per_mol": 1939, "total_intensity_km_per_mol": 12706, "highest_polar_longitudinal_frequency_cm-1": 675, "lines": [{"frequency_cm-1": 68, "symmetry": "Au (∥ b)", "relative_intensity": 28, "raman_active": false, "kinetic_energy": "O 61%, Ba 30%"}, {"frequency_cm-1": 113, "symmetry": "Bu (⊥ b)", "relative_intensity": 44, "raman_active": false, "kinetic_energy": "Ba 48%, O 42%"}, {"frequency_cm-1": 159, "symmetry": "Bu (⊥ b)", "relative_intensity": 39, "raman_active": false, "kinetic_energy": "O 37%, Ba 37%, Mo 26%", "motion": "shifts MoO₆ groups"}, {"frequency_cm-1": 301, "symmetry": "Au (∥ b)", "relative_intensity": 62, "raman_active": false, "kinetic_energy": "Mo 63%, O 34%", "motion": "bends MoO₆ groups"}, {"frequency_cm-1": 317, "symmetry": "Bu (⊥ b)", "relative_intensity": 84, "raman_active": false, "kinetic_energy": "Mo 59%, O 37%", "motion": "bends MoO₆ groups"}, {"frequency_cm-1": 328, "symmetry": "Bu (⊥ b)", "relative_intensity": 88, "raman_active": false, "kinetic_energy": "O 52%, Mo 45%", "motion": "bends MoO₆ groups"}, {"frequency_cm-1": 469, "symmetry": "Bu (⊥ b)", "relative_intensity": 85, "raman_active": false, "kinetic_energy": "O 96%", "motion": "stretches Mo–O antisymmetrically"}, {"frequency_cm-1": 480, "symmetry": "Au (∥ b)", "relative_intensity": 100, "raman_active": false, "kinetic_energy": "O 95%", "motion": "stretches Mo–O antisymmetrically"}, {"frequency_cm-1": 502, "symmetry": "Bu (⊥ b)", "relative_intensity": 86, "raman_active": false, "kinetic_energy": "O 95%", "motion": "stretches Mo–O antisymmetrically"}, {"frequency_cm-1": 759, "symmetry": "Ag", "relative_intensity": null, "raman_active": true, "kinetic_energy": "O 100%", "motion": "stretches Mo–O symmetrically"}], "all_absorbing_lines_cm-1": [68, 107, 108, 113, 124, 159, 167, 218, 259, 301, 317, 328, 469, 480, 502], "their_relative_intensities": [28, 3, 8, 44, 9, 39, 20, 1, 0, 62, 84, 88, 85, 100, 86]}, "ground_state": {"method": "r²SCAN", "program": "dft", "energy_above_hull_meV_per_atom": 26, "magnetic_order": "none"}, "notes_on_the_results": {"notes": ["The second strongest line, at 328 cm⁻¹, is 88% as strong as the strongest, so a small error could make them change places.", "The Born charges, as means over directions and each element's atoms, are 2.94 for Ba, 7.68 for Mo and −2.75 for O."]}, "run_times": {"this_property": ["r²SCAN DFPT Γ-point phonons, permittivity and Born charges with their ground state (10 atoms, 96 k-points, 384-point k-mesh for the field's response in a reduced basis): 10 min on 16 vCPUs (Intel Xeon)."]}}